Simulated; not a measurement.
{"formula": "NaPbB5O9", "space_group": "P2_1/c", "property": "electric field gradients and quadrupole couplings", "method": {"name": "r²SCAN", "program": "dft", "known_error": "In our tests on 74 crystals, 83 quadrupole couplings of various elements lay typically 10% from the measured ones, and within 25% four times in five, though small ones can be far off."}, "notes": ["The gradients are for atoms at rest. Vzz is the tensor's principal value of largest size. A coupling is the size of eQVzz/h, for the isotope's tabulated quadrupole moment Q (Stone, IAEA, INDC(NDS)-0833, 2021). A site's number counts its element's sites in the structure's order.", "Spin–orbit coupling is left out, which can move the gradients at and beside Pb. In our tests it moved some heavy elements' by next to nothing, and Bi's in Bi₂Se₃ by over half.", "We haven't compared a gradient at Pb with measurement, so the known error doesn't cover it.", "The remaining notes are on the crystal's structure and ground state.", "The gap in r²SCAN is typically 20 to 30% too narrow, by our tests.", "With spin–orbit coupling a gap in r²SCAN is usually too narrow, so it needn't be nearer the real one than the gap without."], "caution": "Some of these results are doubtful; see the notes after them.", "values": {"sites": {"Na": {"Vzz_1e21_V_per_m2": 0.99, "asymmetry": 0.68, "isotope": "23Na", "quadrupole_coupling_size_MHz": 2.5, "highest_NQR_line_MHz": 1.34}, "Pb": {"Vzz_1e21_V_per_m2": -35.9, "asymmetry": 0.54}, "B1": {"Vzz_1e21_V_per_m2": -0.36, "asymmetry": 1.0, "isotope": "11B", "quadrupole_coupling_size_MHz": 0.356, "highest_NQR_line_MHz": 0.205}, "B2": {"Vzz_1e21_V_per_m2": 2.52, "asymmetry": 0.2, "Vzz_axis": "at 90° to its shortest bond (to O)", "isotope": "11B", "quadrupole_coupling_size_MHz": 2.47, "highest_NQR_line_MHz": 1.24}, "B3": {"Vzz_1e21_V_per_m2": 2.52, "asymmetry": 0.36, "Vzz_axis": "at 89° to its shortest bond (to O)", "isotope": "11B", "quadrupole_coupling_size_MHz": 2.47, "highest_NQR_line_MHz": 1.26}, "B4": {"Vzz_1e21_V_per_m2": -0.61, "asymmetry": 0.43, "Vzz_axis": "at 20° to its shortest bond (to O)", "isotope": "11B", "quadrupole_coupling_size_MHz": 0.596, "highest_NQR_line_MHz": 0.307}, "B5": {"Vzz_1e21_V_per_m2": 2.5, "asymmetry": 0.46, "Vzz_axis": "at 88° to its shortest bond (to O)", "isotope": "11B", "quadrupole_coupling_size_MHz": 2.45, "highest_NQR_line_MHz": 1.27}, "O1": {"Vzz_1e21_V_per_m2": 8.76, "asymmetry": 0.1, "isotope": "17O", "quadrupole_coupling_size_MHz": 5.43, "highest_NQR_line_MHz": 1.62}, "O2": {"Vzz_1e21_V_per_m2": 7.57, "asymmetry": 0.23, "isotope": "17O", "quadrupole_coupling_size_MHz": 4.68, "highest_NQR_line_MHz": 1.39}, "O3": {"Vzz_1e21_V_per_m2": 8.9, "asymmetry": 0.16, "isotope": "17O", "quadrupole_coupling_size_MHz": 5.51, "highest_NQR_line_MHz": 1.64}, "O4": {"Vzz_1e21_V_per_m2": 7.27, "asymmetry": 0.34, "isotope": "17O", "quadrupole_coupling_size_MHz": 4.5, "highest_NQR_line_MHz": 1.32}, "O5": {"Vzz_1e21_V_per_m2": -8.31, "asymmetry": 0.98, "isotope": "17O", "quadrupole_coupling_size_MHz": 5.15, "highest_NQR_line_MHz": 1.37}, "O6": {"Vzz_1e21_V_per_m2": 8.41, "asymmetry": 0.19, "isotope": "17O", "quadrupole_coupling_size_MHz": 5.21, "highest_NQR_line_MHz": 1.55}, "O7": {"Vzz_1e21_V_per_m2": 6.22, "asymmetry": 0.89, "isotope": "17O", "quadrupole_coupling_size_MHz": 3.85, "highest_NQR_line_MHz": 1.04}, "O8": {"Vzz_1e21_V_per_m2": 7.73, "asymmetry": 0.34, "isotope": "17O", "quadrupole_coupling_size_MHz": 4.79, "highest_NQR_line_MHz": 1.4}, "O9": {"Vzz_1e21_V_per_m2": 7.47, "asymmetry": 0.09, "isotope": "17O", "quadrupole_coupling_size_MHz": 4.62, "highest_NQR_line_MHz": 1.38}}}, "structure": {"cell": {"a": 6.525, "b": 13.067, "c": 8.594, "beta": 104.74}, "sites": [["Na", "4e", 0.0351, 0.0886, 0.3704], ["Pb", "4e", 0.4107, 0.7112, 0.4442], ["B", "4e", 0.0449, 0.1516, 0.8535], ["B", "4e", 0.0806, 0.2455, 0.1178], ["B", "4e", 0.2934, 0.5516, 0.7538], ["B", "4e", 0.3349, 0.1129, 0.7257], ["B", "4e", 0.4105, 0.562, 0.1314], ["O", "4e", 0.0044, 0.6733, 0.4933], ["O", "4e", 0.0107, 0.7436, 0.7556], ["O", "4e", 0.0828, 0.5636, 0.7211], ["O", "4e", 0.2463, 0.1934, 0.6024], ["O", "4e", 0.267, 0.1287, 0.8706], ["O", "4e", 0.2722, 0.0139, 0.6492], ["O", "4e", 0.3334, 0.6526, 0.0731], ["O", "4e", 0.3715, 0.0426, 0.3181], ["O", "4e", 0.4309, 0.6264, 0.7312]], "relaxed_in": "r²SCAN", "starting_structure": "a measured one from the Crystallography Open Database"}, "ground_state": {"method": "r²SCAN", "program": "dft", "energy_above_hull_meV_per_atom": 0, "magnetic_order": "none"}, "notes_on_the_results": {"notes": ["By Löwdin's projections, B2's p orbital along the axis of Vzz holds 0.54 electrons, and the two across it 0.62 each on average; B3's p orbital along the axis of Vzz holds 0.52 electrons, and the two across it 0.62 each on average; B5's p orbital along the axis of Vzz holds 0.55 electrons, and the two across it 0.63 each on average. These counts move charge from anions to cations, so they compare only between sites with like neighbours, and to about 0.03 electron. In our tests an imbalance of under 0.2 electron followed the gradient poorly.", "Where the asymmetry is near 1, Vzz's sign and axis say little.", "The remaining notes are on the crystal's structure and ground state.", "The ground state's band edges weren't searched for again with spin–orbit coupling, so its gap with that may be too wide."]}, "run_times": {"this_property": ["r²SCAN single point with electric field gradients (64 atoms, 48 k-points): 20 s on 16 vCPUs (AMD EPYC).", "r²SCAN single point (64 atoms, 48 k-points): 44 s on 16 vCPUs (AMD EPYC).", "Together these used 17 vCPU-minutes."]}}